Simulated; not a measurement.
{"material": "amorphous Ge₂₆Te₅₀Se₂₄", "nominal_atomic_percent": {"Ge": 26.0, "Se": 24.0, "Te": 50.0}, "how_its_cells_were_made": "A learned potential (a NEP) cooled 6 melts of about 100 atoms (starting temperature 1200 K) at 0.7 K/ps, under 0.3 GPa, and another, PET-MAD, annealed them. VASP, in r²SCAN+rVV10 without spin, then relaxed each glass's atoms and volume at 0 K. The melts were cooled under a load, which was chosen to bring six trial glasses near their measured densities. So fast a quench leaves more disorder than a real glass has, and the composition may really crystallise or unmix.", "cell": "Number 4 of 6. One cell's values scatter about the glass's.", "atoms_in_the_cell": {"Ge": 26, "Se": 24, "Te": 50}, "structure": {"method": "A learned potential's quench, last relaxed in r²SCAN+rVV10 by our DFT code.", "cubic_cell_side_angstrom": 14.924, "positions_angstrom": {"Ge": [[5.89, 5.85, 9.22], [0.46, 14.76, 12.36], [9.03, 0.66, 13.31], [11.91, 14.14, 14.15], [11.2, 7.73, 8.1], [3.97, 7.6, 6.81], [14.4, 2.42, 7.74], [14.82, 3.76, 4.96], [0.21, 11.17, 14.16], [1.13, 12.63, 3.42], [8.93, 14.2, 9.77], [5.96, 5.54, 4.55], [9.15, 6.53, 11.05], [5.26, 11.55, 6.24], [0.79, 9.62, 1.33], [1.55, 9.8, 5.92], [6.99, 6.54, 1.23], [8.95, 9.53, 14.25], [6.05, 11.9, 9.39], [11.99, 4.76, 9.55], [9.01, 4.1, 3.34], [10.57, 10.74, 0.95], [11.7, 12.7, 8.07], [5.45, 0.77, 14.44], [14.13, 13.03, 11.08], [8.25, 3.14, 1.18]], "Se": [[6.93, 1.63, 12.78], [2.62, 8.75, 14.75], [9.09, 7.97, 9.17], [11.77, 8.84, 2.02], [7.33, 11.26, 7.46], [5.48, 13.35, 14.67], [0.42, 4.53, 7.19], [7.5, 7.29, 5.16], [5.99, 7.9, 7.96], [7.59, 4.88, 14.59], [12.67, 2.5, 9.35], [13.89, 1.63, 5.52], [2.55, 11.13, 2.23], [10.17, 0.71, 11.24], [5.02, 6.03, 2.43], [3.65, 5.03, 9.38], [6.68, 13.95, 10.5], [9.43, 13.52, 14.47], [13.05, 14.24, 9.32], [3.97, 5.41, 5.81], [7.17, 3.52, 4.75], [7.36, 4.42, 8.07], [10.05, 4.34, 10.89], [11.45, 5.5, 7.37]], "Te": [[3.13, 1.86, 14.16], [3.76, 12.26, 8.22], [8.97, 6.81, 3.06], [5.63, 13.14, 4.23], [10.8, 9.41, 6.17], [6.4, 11.09, 2.48], [0.62, 11.33, 9.83], [1.3, 12.41, 6.06], [0.77, 6.8, 3.52], [14.48, 9.11, 4.42], [3.1, 2.26, 7.13], [13.59, 12.0, 2.73], [9.02, 10.68, 3.18], [2.94, 6.85, 11.04], [6.34, 1.5, 1.86], [0.18, 1.66, 2.1], [13.21, 7.96, 0.13], [10.73, 13.9, 6.04], [1.56, 9.94, 12.15], [2.45, 1.27, 11.43], [1.27, 0.62, 8.5], [1.71, 8.08, 7.96], [1.69, 6.32, 14.79], [10.48, 7.93, 12.8], [4.03, 9.39, 4.87], [0.14, 3.79, 13.16], [11.66, 5.65, 14.62], [7.95, 11.49, 12.77], [6.65, 6.36, 11.65], [12.54, 14.4, 1.86], [6.51, 8.73, 14.9], [13.06, 5.31, 3.8], [13.48, 1.48, 13.05], [11.09, 3.04, 4.33], [12.74, 11.72, 13.01], [5.79, 10.22, 11.41], [2.22, 0.01, 3.22], [6.7, 2.27, 9.25], [13.68, 6.24, 10.87], [1.46, 13.53, 14.46], [5.49, 0.96, 7.12], [13.28, 8.63, 9.41], [9.09, 0.67, 7.53], [9.96, 11.81, 9.78], [3.83, 5.51, 13.3], [13.04, 10.8, 6.92], [1.85, 3.65, 3.24], [13.92, 4.28, 0.79], [3.83, 12.11, 13.08], [10.41, 2.25, 14.91]]}}, "density": {"method": "The volume that VASP's r²SCAN+rVV10 gave after the learned potential's quench.", "known_error": "It was about 4% under the measured density in 32 chalcogenide glasses and films.", "g_per_cm3": 5.08}, "thermal_conductivity": {"method": "Calculated by the harmonic theory of Allen and Feldman, in r²SCAN+rVV10 without spin, by our plane-wave PAW DFT code. That relaxed the cell's atoms again at its volume, to 0.003 eV/Å, and found its force constants by perturbation theory, at 300 eV and Γ. They were interpolated to 4×4×4 wavevectors, with the long-ranged forces of the Born charges. A mode's diffusivity sums its couplings to the others by the heat flux, and we gave that sum's delta function a Gaussian's standard deviation of 0.31 meV, which is four spacings of the lower half of the modes. The modes have Bose–Einstein statistics, and the structure is frozen at every temperature. Anharmonicity, the long free paths of sound waves, any electrons' heat and a film's interfaces are left out.", "known_error": "It usually reads low, and it failed its check on changes. For about 35 chalcogenide glasses and films at room temperature, it gave a median of about 0.75 of the measured value, and 0.6 to 1.15 for eight in ten. Most bulk selenides read about 0.7, as did Ge₂Sb₂Te₅, the best-measured film, while one laboratory's films and two Te-rich glasses mostly read high. It followed the changes among bulk Ge–Ga–Se glasses, but among like tellurides it did worse than assuming none. Other temperatures are unchecked, and many such glasses soften or crystallise below 600 K.", "at_300_k_w_per_m_k": 0.132, "along_x_y_and_z_at_300_k_w_per_m_k": [0.133, 0.138, 0.125], "by_temperature_w_per_m_k": {"100 K": 0.124, "150 K": 0.129, "200 K": 0.131, "250 K": 0.132, "300 K": 0.132, "400 K": 0.133, "500 K": 0.133, "600 K": 0.133}}, "dielectric_response": {"method": "Perturbation theory in r²SCAN+rVV10 by our DFT code, on one shifted k-point, with the ions' part from the harmonic modes at Γ. One soft mode can dominate that part in a cell.", "known_error": "These weren't checked against measurements, and defect levels in a quenched cell's gap can inflate them. In 99 chalcogenide cells the electronic constant was a median 6% above that of a method in VASP, and the static one 9%. In this cell, the program warned that the k-points may be too few for this response.", "electronic_dielectric_constant": 12.5, "static_dielectric_constant": 21.3, "mean_born_charges_e": {"Ge": 2.21, "Se": -1.57, "Te": -0.39}}, "run_times": ["r²SCAN+rVV10 relaxation, perturbation theory with a field and Allen–Feldman sums in our DFT code (100 atoms): 3,268 s on 16 vCPUs (AMD EPYC)."]}